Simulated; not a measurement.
{"material": "Hf0.5Zr0.5O2 with uncompensated vacancies on 3.12% of the O sites, stress-free", "series": ["Hf0.5Zr0.5O2 with n uncompensated anion vacancies, in a cell of 32 formula units, stress-free: the number n changes", "Fluorite oxides with 2 uncompensated anion vacancies, in a cell of 32 formula units, stress-free: the host changes"], "method": "Plane-wave PAW DFT in our DFT code, with static nuclei, in a neutral periodic cell of 32 formula units, Hf16Zr16O62. Structures were searched with the learned potential PET-MAD, which also proposed the steps, and relaxed on r²SCAN+rVV10's forces at the k-point (¼, ¼, ¼). Values in r²SCAN, PBEsol and LDA are each relaxed again in that functional, on its own lattice, and HSE06's are single points on the r²SCAN+rVV10 structures. Energies, gaps and charges are taken on four k-points that include Γ, after a search for lower electronic states, which also tries spin in the main method, and in the others if the gap is narrow. A gap is between the last filled and the first empty level there, a defect's included. The smooth cutoff is centred at 570 eV, or 510 eV in HSE06. The cell's edges are free and its angles held. The polar phase's long axis is a, its polar and spacer layers alternate along b, and its polar axis is c. Space groups are those of the pure oxides. The starting state was tested for a plateau by relaxing its atoms further, towards 0.001 eV/Å, and then its cell if they moved, and any fall of over 0.5 meV per formula unit was kept. The reversed states and any minimum on a route weren't tested so. The cations are in one fixed quasi-random arrangement. Coordinations are Hoppe's effective ones, with their weighted bond lengths. The dopants' and vacancies' sites aren't searched again in the reversed state, so it can differ in energy. Uniform reversal is a climbing elastic band on which the rows of anions along c are held in step, as is the ions' net shift along a and b. The atoms are otherwise free. A barrier is its top over the starting state. That top wasn't tested for a second unstable direction, so a lower way may lie beside it. The polarisation is half the charge that a reversal moves along c, by Berry phases. Those phases, and the images' and the reversed state's energies, are at (¼, ¼, ¼). The steepest slope is the field along c at which the band's own path would run downhill throughout. Nothing is relaxed in a field, so it only estimates the intrinsic coercive field. Real films switch by nuclei and moving walls, at lower fields. The free path holds no atoms, and its barrier depends on the cell's size. It was searched with PET-MAD, on which its way between the saddles rests. The other methods have only the saddle that is highest in the main one. PET-MAD would relax an uncompensated vacancy as a charged one, so it searched with those filled, and DFT refined the summits with them empty. So a path that begins at such a vacancy wasn't looked for.", "known_errors": ["The checks against measurements give mean differences, for r²SCAN+rVV10 unless another method is named. Our marks were set beforehand. A value's is in brackets, and changes between compositions or stresses have to be within 50% of their size, with 80% going the right way.", "The polarisation by the tetragonal route, against spontaneous ones inferred from Y-doped HfO2 films: 12% off on 3 values (mark 20%). This met our marks.", "That polarisation, against √3 times the remanent one of (111) HfO2 films with Ce, Y or Zr: 2.1 times as large on 5 values (mark 20%); the changes are 46% off; 2 of 2 go the right way. This missed our marks. A remanent value counts only the part of a film that is polar and switches.", "The steepest slope of a uniform reversal's energy against its polarisation, on the route where it's least, against the coercive fields along c of (111) HfO2 films with Ce, Y or Zr: 7.7 times as large on 5 values (mark 50%). This missed our marks. Films switch by nuclei and moving walls.", "Barriers have no measured values. Other dopants weren't checked, nor the effects of vacancies or strain.", "VASP's r²SCAN+rVV10 differs by 4% on 22 barriers (of 74 meV per formula unit on average).", "In undoped crystals, on 24 barriers (of 106 meV per formula unit on average), the differences from the RPA are 5% for r²SCAN+rVV10, 7% for r²SCAN, 5% for PBEsol, 9% for LDA and 12% for HSE06.", "The free path is searched twice, the second time harder, and the lower sound one is kept. ", "Our DFT code warns that the Berry phases' mesh is coarse, but 2×2×4 k-points changed 15 polarisations by 0.3% at most.", "Another quasi-random arrangement of the dopants changed 48 uniform barriers by 11% on average, and 37 meV per formula unit at most."], "starting_state": {"r²SCAN+rVV10": {"a_b_c_A": [5.247, 5.041, 5.044], "volume_per_cation_site_A3": 33.35, "by_element": {"Hf": {"coordination": 6.7, "bond_A": 2.132, "bader_charge_e": 2.71}, "Zr": {"coordination": 6.4, "bond_A": 2.14, "bader_charge_e": 2.55}, "O": {"coordination": 3.4, "bond_A": 2.135, "bader_charge_e": -1.36}}, "mean_anion_shifts_from_fluorite_A": {"tetragonal_along_a": 0.364, "polar_along_c": 0.306, "antipolar_along_c": 0.302}}, "gap_eV": {"r²SCAN+rVV10": 1.73, "HSE06": 2.36}}, "uniform_reversal": {"by the tetragonal structure": {"motion": "The threefold oxygens go back through their fluorite sites, and the same layers end polar.", "barrier_meV_per_formula_unit": {"r²SCAN+rVV10": 64.3, "r²SCAN": 63.2, "PBEsol": 62.7, "LDA": 60.9, "HSE06": 60.2}, "polarisation_uC_per_cm2": {"r²SCAN+rVV10": 55.9, "r²SCAN": 53.8, "PBEsol": 56.5, "LDA": 59.1}, "steepest_slope_as_a_field_there_and_back_MV_per_cm": {"r²SCAN+rVV10": [14.8, 15.0], "r²SCAN": [14.9, 14.5], "PBEsol": [14.8, 14.7], "LDA": [15.2, 15.2]}, "reversed_state's_energy_meV_per_formula_unit": {"r²SCAN+rVV10": 0.8, "r²SCAN": 0.9, "PBEsol": 0.8, "LDA": 0.7}, "r²SCAN+rVV10": {"tetragonal_minimum": "yes", "anions'_mean_travel_against_the_cations_A": 0.611, "effective_charge_of_an_anion_over_that_travel_e": -1.96, "images": {"charge_switched_uC_per_cm2": [0.0, 5.8, 11.5, 17.3, 23.6, 30.2, 30.1, 46.8, 55.8, 68.5, 78.6, 89.1, 97.3, 104.6, 111.8], "energy_meV_per_formula_unit": [0.0, 5.4, 19.4, 37.4, 53.8, 63.4, 63.3, 58.1, 53.2, 59.4, 64.3, 52.8, 29.5, 9.0, 0.8], "largest_force_left_eV_per_A": 0.08}}, "top": {"r²SCAN+rVV10": {"a_b_c_A": [5.212, 5.067, 5.07], "volume_per_cation_site_A3": 33.47, "by_element": {"Hf": {"coordination": 6.2, "bond_A": 2.123, "bader_charge_e": 2.69}, "Zr": {"coordination": 6.1, "bond_A": 2.137, "bader_charge_e": 2.59}, "O": {"coordination": 3.2, "bond_A": 2.129, "bader_charge_e": -1.36}}, "mean_anion_shifts_from_fluorite_A": {"tetragonal_along_a": 0.299, "polar_along_c": -0.115, "antipolar_along_c": -0.085}}, "gap_eV": {"r²SCAN+rVV10": 1.36, "HSE06": 1.99}}}, "with the layers changing roles": {"motion": "The spacer layers turn polar as the polar ones turn into spacers. Halfway is the Pbcn structure, or the tetragonal one where the antipolar shift vanishes.", "barrier_meV_per_formula_unit": {"r²SCAN+rVV10": 64.8, "r²SCAN": 63.5, "PBEsol": 62.7, "LDA": 60.7, "HSE06": 60.4}, "polarisation_uC_per_cm2": {"r²SCAN+rVV10": 55.0, "r²SCAN": 52.9, "PBEsol": 55.5, "LDA": 57.9}, "steepest_slope_as_a_field_there_and_back_MV_per_cm": {"r²SCAN+rVV10": [15.1, 11.3], "r²SCAN": [14.9, 11.1], "PBEsol": [15.0, 11.3], "LDA": [15.4, 11.4]}, "reversed_state's_energy_meV_per_formula_unit": {"r²SCAN+rVV10": 15.8, "r²SCAN": 15.7, "PBEsol": 14.7, "LDA": 13.7}, "antipolar_shift_near_halfway_A": {"r²SCAN+rVV10": 0.01, "r²SCAN": 0.0, "PBEsol": 0.0, "LDA": 0.01}, "r²SCAN+rVV10": {"anions'_mean_travel_against_the_cations_A": 0.584, "effective_charge_of_an_anion_over_that_travel_e": -2.02, "images": {"charge_switched_uC_per_cm2": [0.0, 6.3, 12.5, 18.9, 25.5, 33.0, 41.9, 54.0, 66.7, 77.6, 83.0, 90.3, 96.9, 103.4, 109.9], "energy_meV_per_formula_unit": [0.0, 6.4, 22.4, 42.2, 58.2, 64.7, 60.5, 54.7, 58.1, 63.3, 60.9, 50.2, 35.0, 21.5, 15.8], "largest_force_left_eV_per_A": 0.08}}, "top": {"r²SCAN+rVV10": {"a_b_c_A": [5.209, 5.067, 5.069], "volume_per_cation_site_A3": 33.45, "by_element": {"Hf": {"coordination": 6.3, "bond_A": 2.124, "bader_charge_e": 2.71}, "Zr": {"coordination": 6.1, "bond_A": 2.137, "bader_charge_e": 2.57}, "O": {"coordination": 3.2, "bond_A": 2.13, "bader_charge_e": -1.36}}, "mean_anion_shifts_from_fluorite_A": {"tetragonal_along_a": 0.296, "polar_along_c": 0.115, "antipolar_along_c": 0.082}}, "gap_eV": {"r²SCAN+rVV10": 1.38, "HSE06": 2.02}}}, "across the cation planes": {"motion": "The threefold oxygens go on through a plane of cations, by the Pbcm structure. That moves charge the opposite way to the other two routes.", "barrier_meV_per_formula_unit": {"r²SCAN+rVV10": 127.4, "r²SCAN": 143.7, "PBEsol": 129.4, "LDA": 119.3, "HSE06": 163.6}, "polarisation_uC_per_cm2": {"r²SCAN+rVV10": 65.5, "r²SCAN": 67.0, "PBEsol": 65.1, "LDA": 64.6}, "steepest_slope_as_a_field_there_and_back_MV_per_cm": {"r²SCAN+rVV10": [14.2, 14.0], "r²SCAN": [15.3, 15.2], "PBEsol": [14.6, 14.4], "LDA": [14.2, 14.1]}, "reversed_state's_energy_meV_per_formula_unit": {"r²SCAN+rVV10": 0.9, "r²SCAN": 0.7, "PBEsol": 1.5, "LDA": 1.6}, "r²SCAN+rVV10": {"anions'_mean_travel_against_the_cations_A": 0.693, "effective_charge_of_an_anion_over_that_travel_e": -2.03, "images": {"charge_switched_uC_per_cm2": [0.0, 7.6, 17.5, 30.8, 47.3, 65.6, 83.7, 100.0, 113.4, 123.4, 131.0], "energy_meV_per_formula_unit": [0.0, 7.8, 32.4, 71.5, 110.6, 127.2, 110.7, 72.0, 33.2, 8.6, 0.9], "largest_force_left_eV_per_A": 0.04}}, "top": {"r²SCAN+rVV10": {"a_b_c_A": [5.283, 5.016, 4.873], "volume_per_cation_site_A3": 32.28, "by_element": {"Hf": {"coordination": 6.2, "bond_A": 2.117, "bader_charge_e": 2.7}, "Zr": {"coordination": 5.9, "bond_A": 2.133, "bader_charge_e": 2.54}, "O": {"coordination": 3.1, "bond_A": 2.114, "bader_charge_e": -1.35}}, "mean_anion_shifts_from_fluorite_A": {"tetragonal_along_a": 0.39, "polar_along_c": 0.631, "antipolar_along_c": 0.63}}, "gap_eV": {"r²SCAN+rVV10": 2.08, "HSE06": 2.71}}}}, "easiest_uniform_route": {"r²SCAN+rVV10": "by the tetragonal structure or with the layers changing roles (within 2 meV)", "r²SCAN": "by the tetragonal structure or with the layers changing roles (within 2 meV)", "PBEsol": "by the tetragonal structure or with the layers changing roles (within 2 meV)", "LDA": "with the layers changing roles or by the tetragonal structure (within 2 meV)", "HSE06": "by the tetragonal structure or with the layers changing roles (within 2 meV)"}, "lowest_free_path_found": {"search": "PET-MAD relaxed 14 paths, towards 3 reversed states. The one that was kept, by its r²SCAN+rVV10 top, began as the route across the cation planes, taken by single rows of oxygen. It has 5 high summits in PET-MAD, of which r²SCAN+rVV10 refined 4.", "barrier_meV_per_formula_unit": {"r²SCAN+rVV10": 52.1, "r²SCAN": 57.3, "PBEsol": 51.2, "LDA": 49.8, "HSE06": 63.8}, "PET-MAD": {"deepest_well_on_the_way_under_both_polar_states_meV_per_formula_unit": 14}, "r²SCAN+rVV10": {"barrier_eV_per_cell": 1.67, "barrier_over_the_lowest_uniform_one": 0.81, "rows_of_oxygen_at_the_top": {"under a fifth of the way": 0, "on their way": 3, "over four fifths of the way": 5}}, "top": {"r²SCAN+rVV10": {"a_b_c_A": [5.247, 5.015, 5.018], "volume_per_cation_site_A3": 33.01, "by_element": {"Hf": {"coordination": 6.6, "bond_A": 2.129, "bader_charge_e": 2.71}, "Zr": {"coordination": 6.3, "bond_A": 2.14, "bader_charge_e": 2.54}, "O": {"coordination": 3.3, "bond_A": 2.131, "bader_charge_e": -1.36}}, "mean_anion_shifts_from_fluorite_A": {"tetragonal_along_a": 0.336, "polar_along_c": 0.83, "antipolar_along_c": 0.832}}, "gap_eV": {"r²SCAN+rVV10": 1.94, "HSE06": 2.57}}}, "changes": {"from": "Hf0.5Zr0.5O2, stress-free", "the barrier to uniform reversal by the tetragonal structure, in meV per formula unit": {"r²SCAN+rVV10": 2.1, "r²SCAN": 2.1, "PBEsol": 3.5, "LDA": 4.0, "HSE06": 0.8, "methods_agree_on_the_sign": "too close to tell"}, "the barrier to uniform reversal with the layers changing roles, in meV per formula unit": "Not compared, as the two cases' bands pass by different structures halfway.", "the barrier to uniform reversal across the cation planes, in meV per formula unit": {"r²SCAN+rVV10": -20.8, "r²SCAN": -18.1, "PBEsol": -23.0, "LDA": -29.0, "HSE06": -17.9, "methods_agree_on_the_sign": "yes"}, "the barrier on the lowest free path found, in meV per formula unit": {"r²SCAN+rVV10": -4.7, "r²SCAN": -4.1, "PBEsol": -5.1, "LDA": -6.1, "HSE06": -4.0, "methods_agree_on_the_sign": "yes"}, "the polarisation that reverses by the tetragonal structure, in μC/cm²": {"r²SCAN+rVV10": 2.1, "r²SCAN": 1.8, "PBEsol": 2.0, "LDA": 2.4, "methods_agree_on_the_sign": "yes"}, "the polarisation that reverses across the cation planes, in μC/cm²": {"r²SCAN+rVV10": -1.8, "r²SCAN": -1.5, "PBEsol": -1.9, "LDA": -2.1, "methods_agree_on_the_sign": "yes"}}, "r²SCAN+rVV10_structure_at_the_top_by_the_tetragonal_structure": {"cell_A": [[10.423, 0.0, 0.0], [0.0, 10.133, 0.0], [0.0, 0.0, 10.14]], "fractional_positions": {"Hf": "0.9941 0.0045 0.0300; 0.9911 0.0045 0.5289; 0.0049 0.2490 0.7794; 0.9887 0.5096 0.5364; 0.0080 0.7480 0.2775; 0.2398 0.2450 0.5264; 0.2412 0.7470 0.5280; 0.5056 0.2485 0.2780; 0.5076 0.2444 0.7780; 0.4927 0.5000 0.0272; 0.4962 0.5008 0.5251; 0.5050 0.7472 0.2785; 0.7569 0.0043 0.7818; 0.7444 0.2492 0.0305; 0.7452 0.2485 0.5284; 0.7423 0.7473 0.0299", "Zr": "0.0049 0.2528 0.2753; 0.0000 0.5093 0.0212; 0.0011 0.7479 0.7772; 0.2539 0.0036 0.2773; 0.2541 0.0007 0.7755; 0.2449 0.2495 0.0263; 0.2556 0.5034 0.2767; 0.2560 0.4987 0.7709; 0.2476 0.7499 0.0244; 0.4931 0.0025 0.0288; 0.4939 0.0041 0.5258; 0.5061 0.7483 0.7750; 0.7558 0.0030 0.2761; 0.7577 0.5011 0.2796; 0.7540 0.5028 0.7794; 0.7448 0.7521 0.5256", "O": "0.1467 0.1192 0.1472; 0.1002 0.1137 0.3991; 0.1438 0.1170 0.6491; 0.1022 0.1180 0.8985; 0.0905 0.3644 0.1296; 0.1663 0.3540 0.3743; 0.0889 0.3623 0.6309; 0.1546 0.3695 0.8841; 0.1480 0.6172 0.1412; 0.1018 0.6131 0.3983; 0.1397 0.6196 0.6523; 0.0910 0.8658 0.1351; 0.1619 0.8568 0.3795; 0.0900 0.8636 0.6276; 0.1593 0.8545 0.8768; 0.3970 0.1362 0.1491; 0.3525 0.1355 0.3989; 0.3952 0.1324 0.6496; 0.3527 0.1289 0.8986; 0.3410 0.3900 0.1308; 0.4135 0.3928 0.3785; 0.3396 0.3860 0.6255; 0.4078 0.3818 0.8832; 0.3999 0.6343 0.1470; 0.3521 0.6362 0.3975; 0.3976 0.6300 0.6467; 0.3452 0.6260 0.8976; 0.3408 0.8909 0.1337; 0.4100 0.8897 0.3816; 0.3406 0.8838 0.6335; 0.4077 0.8816 0.8867; 0.6457 0.1187 0.1492; 0.6026 0.1217 0.4000; 0.6482 0.1200 0.6505; 0.6035 0.1144 0.8978; 0.5909 0.3643 0.1358; 0.6587 0.3653 0.3885; 0.5903 0.3656 0.6377; 0.6573 0.3609 0.8878; 0.6484 0.6170 0.1505; 0.6022 0.6203 0.4006; 0.6537 0.6219 0.6506; 0.6001 0.6174 0.9010; 0.5908 0.8613 0.1327; 0.6569 0.8655 0.3817; 0.5899 0.8658 0.6336; 0.6614 0.8616 0.8833; 0.8955 0.1294 0.1503; 0.8506 0.1294 0.4023; 0.8956 0.1355 0.6503; 0.8526 0.1380 0.8996; 0.8421 0.3803 0.1414; 0.9117 0.3848 0.3899; 0.8387 0.3942 0.6316; 0.9077 0.3884 0.8850; 0.8980 0.6309 0.1522; 0.8543 0.6271 0.4097; 0.8552 0.6392 0.8960; 0.8417 0.8845 0.1346; 0.9085 0.8817 0.3878; 0.8418 0.8837 0.6406; 0.9113 0.8954 0.8841"}}, "run_times": ["tighter r²SCAN+rVV10 relaxations of the phases in our DFT code, 4 runs (94 atoms): 84 to 184 s each on 8 vCPUs (AMD EPYC, Intel Xeon).", "one route's r²SCAN+rVV10 relaxations and elastic bands in our DFT code, with starts and steps from PET-MAD, 3 runs (94 atoms): 994 to 3,305 s each on 8 vCPUs (AMD EPYC).", "a search for paths with PET-MAD, and its r²SCAN+rVV10 saddles in our DFT code, 2 runs (94 atoms): 1,840 to 2,994 s each on 16 vCPUs (AMD EPYC).", "r²SCAN+rVV10 single points in our DFT code, with a search for lower electronic states and Bader charges (94 atoms): 1,195 s on 16 vCPUs (AMD EPYC).", "the phases, bands and saddle relaxed again in r²SCAN, in our DFT code, with steps from PET-MAD (94 atoms): 8,201 s on 8 vCPUs (AMD EPYC).", "tighter r²SCAN relaxations of the phases in our DFT code (94 atoms): 526 s on 8 vCPUs (Intel Xeon).", "r²SCAN single points in our DFT code, with a search for lower electronic states (94 atoms): 439 s on 16 vCPUs (AMD EPYC).", "the phases, bands and saddle relaxed again in PBEsol, in our DFT code, with steps from PET-MAD (94 atoms): 3,957 s on 8 vCPUs (AMD EPYC).", "tighter PBEsol relaxations of the phases in our DFT code (94 atoms): 290 s on 8 vCPUs (Intel Xeon).", "PBEsol single points in our DFT code, with a search for lower electronic states (94 atoms): 109 s on 16 vCPUs (AMD EPYC).", "the phases, bands and saddle relaxed again in LDA, in our DFT code, with steps from PET-MAD (94 atoms): 2,664 s on 8 vCPUs (AMD EPYC).", "tighter LDA relaxations of the phases in our DFT code (94 atoms): 109 s on 8 vCPUs (AMD EPYC).", "LDA single points in our DFT code, with a search for lower electronic states (94 atoms): 130 s on 16 vCPUs (Intel Xeon).", "HSE06 single points in our DFT code, with a search for lower electronic states (94 atoms): 162 s on one H200.", "r²SCAN+rVV10 single points in our DFT code, with a search for lower electronic states and Berry phases (94 atoms): 929 s on 16 vCPUs (AMD EPYC).", "r²SCAN single points in our DFT code, with a search for lower electronic states and Berry phases (94 atoms): 1,403 s on 16 vCPUs (AMD EPYC).", "PBEsol single points in our DFT code, with a search for lower electronic states and Berry phases (94 atoms): 377 s on 16 vCPUs (AMD EPYC).", "LDA single points in our DFT code, with a search for lower electronic states and Berry phases (94 atoms): 288 s on 16 vCPUs (AMD EPYC)."]}